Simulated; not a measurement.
{"formula": "YMg2Au", "space_group": "Cmcm", "property": "optical response and colour of a metal", "method": {"name": "r²SCAN", "program": "dft", "known_error": "In our tests on 21 metals, its reflectance near 633 nm missed the measured one by 4 percentage points in the median, but by 19 to 28 in copper, TiN and AuAl₂, and in an earlier test by 38 in VN."}, "notes": ["The spectrum is that of independent particles, without local fields or spin–orbit coupling. The free electrons' damping isn't calculated, but taken as 0.1 eV. The transitions between bands are smeared by 0.1 eV, and their lifetimes, which would smooth peaks and dips, are left out.", "A reflectance is a flat surface's at normal incidence, and the colour is that of its mirror reflection in daylight. They and ε are means over polarisations. The film is free-standing and has that mean ε, and the sunlight is AM1.5G. The sphere is far smaller than the wavelength, and a value for a range is a mean over photon energy.", "r²SCAN puts the filled d bands of Au too high, so any transitions from them begin too low, in a true metal by some tenths of an eV.", "The lowest plasmon is taken as the first energy at which ε₁ rises through zero with an ε₂ under 2, or under 5 if that zero is sharp. The strongest peak of energy loss can lie far higher. Over 8 eV ε₁ often grazes zero, so the plasmon can be many eV wide, and another zero could have counted. Its energy hasn't been tested against measurement."], "values": {"unscreened_plasma_energy_of_free_electrons_eV": 4.11, "least_unscreened_plasma_energy_over_polarisations_eV": 3.64, "polarisation_of_plasmon_and_onset": "along a", "lowest_plasmon_eV": 11.22, "interband_onset_eV": null, "reflectance_percent": {"450 nm": 70, "550 nm": 67, "633 nm": 68, "650 nm": 68}, "permittivity_at_633_nm": {"ε1": -13, "ε2": 20}, "interband_ε2": {"0.5 eV": 66, "0.75 eV": 47, "1 eV": 34, "1.25 eV": 29, "1.5 eV": 28, "2 eV": 19, "3 eV": 4.7, "5 eV": 4.9}, "plasmonic_quality_−ε1/ε2_at_633_nm": 0.65, "colour_CIELAB": {"L*": 86, "a*": 1, "b*": 0, "C*": 1}, "sunlight_absorbed_by_an_opaque_piece_percent": 33, "daylight_through_a_10_nm_film_percent": 26, "width_of_hyperbolic_range_eV": 0.0, "absorption_of_a_small_sphere_in_water_um2_per_um3": {"400 to 700 nm": 23, "700 to 1350 nm": 4.8}, "mean_interband_ε2_from_800_to_2500_nm": 38}, "structure": {"cell": {"a": 4.348, "b": 10.352, "c": 8.09}, "sites": [["Y", "4c", 0, 0.058, 0.25], ["Mg", "8f", 0, 0.3523, 0.0549], ["Au", "4c", 0, 0.7671, 0.25]], "relaxed_in": "r²SCAN", "starting_structure": "a calculated one from the Alexandria database"}, "ground_state": {"method": "r²SCAN", "program": "dft", "energy_above_hull_meV_per_atom": 13, "magnetic_order": "none"}, "notes_on_the_results": {"notes": ["The free electrons' plasma energy is 4.11 eV (4.9 along a, 3.6 along b and 3.7 along c). The plasmon is given for light polarised along a, where the crystal conducts best. With the transitions between bands, the lowest plasmon lies at 11.22 eV, where that polarisation's ε₁ rises through zero and ε₂, with the free electrons' part, is 0.83.", "Up to 8 eV, the mean ε₂ of the transitions between bands has local peaks of 6.1 at 3.9 eV and 6.0 at 5.4 eV. For light polarised along a, the ε₂ of the transitions between bands is already over 1 at 0.3 eV, the lowest energy that is looked at, so no onset is given. A clear window, in which it stays under 1 just above the plasmon, is looked for only where the plasmon lies under 5 eV.", "At 633 nm, depending on the polarisation, it reflects 67% along a, 73% along b and 65% along c, a contrast of 8 points.", "The absorption of a small sphere of it in water has no strong, clear peak between 0.5 and 5 eV, but rises to 75 μm² per μm³ by 5 eV. The sphere's plasmon needs ε₁ near −3.5 and a small ε₂.", "From 4.35 eV to 5.48 eV, ε₁ is negative for one polarisation and positive for another. But to count as hyperbolic it has to be larger in size than ε₂ in both, and no such range is 0.05 eV wide. Within that stretch it comes nearest at 4.87 eV, where ε is −1.2 + 4.8i along a, 1.4 + 3.9i along b and −1.4 + 4.0i along c."]}, "run_times": {"this_property": ["r²SCAN single point with independent-particle optics (8 atoms, 400 k-points, 62 empty bands, k·p interpolation between the k-points): 16 min on 4 vCPUs (AMD EPYC)."]}}